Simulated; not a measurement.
{"formula": "PbDyCuSe3", "space_group": "Pnma", "property": "relaxed structure and formation energy", "method": {"name": "r²SCAN", "program": "Our DFT code, and our DFT code for spin–orbit coupling", "known_error": "On compounds of trivalent lanthanides with 4f in the core in our tests, it missed measured volumes by 1.5% and five formation enthalpies by 0.1 eV per atom on average. Its competing phases and elements may have used any of our builds. Put on one zero, their energies agreed within 0.13 meV per atom in nine of ten, but about one magnetic run in fifty ended in another state."}, "notes": ["A learned potential took the relaxation's first steps, and DFT finished it. No distortion of lower symmetry was looked for, except any that an order of spins or orbitals brings, so the crystal may be unstable against one.", "The values with spin–orbit coupling rest on a further run, with no atom moved. All the others leave it out. In our tests on four compounds of Pb, formation energies lay 0.12 eV per atom below measured enthalpies on average without the coupling, and 0.03 below with it.", "The hull is built from a list of measured and predicted phases of these elements, in the same method. Most of those were relaxed by a learned potential and then loosely by DFT, which in a few left the potential's cell as it was.", "A label such as Se1 counts that element's sites, in the structure's order.", "Dy is calculated as trivalent, with its 4f electrons held in the core, so their moment and levels are left out. Its PAW file is pslibrary's, regenerated with an added f projector that was set by agreement with VASP.", "r²SCAN puts Cu's and Ag's filled d levels too high, so such a compound's gap is typically 0.6 to 1.1 eV too narrow, and can close.", "With spin–orbit coupling a gap in r²SCAN is usually too narrow, so it needn't be nearer the real one than the gap without."], "values": {"formation_energy_eV_per_atom": -1.189, "energy_above_hull_meV_per_atom": 0, "band_gap_eV": 1.5, "gap_is_direct": false, "least_direct_gap_eV": 1.61, "density_g_per_cm3": 7.64, "volume_Å3_per_atom": 24.26, "magnetic_order_without_4f_moments": "none", "formation_energy_with_spin_orbit_eV_per_atom": -1.147, "band_gap_with_spin_orbit_eV": 1.1, "least_direct_gap_with_spin_orbit_eV": 1.34, "dimensions_of_bonding": 3, "is_polar": false, "nearest_neighbours_Å": {"Cu–Se": 2.42, "Dy–Se": 2.83, "Pb–Se": 3.13}, "neighbours": {"Pb": "7 Se at 3.13 to 3.28 Å", "Dy": "6 Se (2 at 2.83, 2 at 2.86 and 2 at 2.88 Å) and 2 Cu at 3.30 Å [DySe₆ octahedron]", "Cu": "4 Se (1 at 2.42, 1 at 2.46 and 2 at 2.50 Å) and 2 Dy at 3.30 Å [CuSe₄ tetrahedron, angles 104 to 113°]", "Se1": "1 Cu at 2.42 Å, 2 Dy at 2.83 Å and 2 Pb at 3.17 Å", "Se2": "2 Cu at 2.50 Å (108° apart), 2 Dy at 2.86 Å and 2 Pb at 3.15 Å", "Se3": "1 Cu at 2.46 Å, 2 Dy at 2.88 Å and 3 Pb (2 at 3.13 and 1 at 3.28 Å)"}, "shortest_distances_of_other_pairs_Å": {"Pb–Cu": 3.58}, "lowest_mixture_of_other_formulas": [{"formula": "Dy2Se3", "space_group": "Fddd", "share_of_atoms": 0.417, "formation_energy_eV_per_atom": -2.192, "structure_is_by_analogy": true}, {"formula": "PbSe", "space_group": "Fm-3m", "share_of_atoms": 0.333, "formation_energy_eV_per_atom": -0.676, "structure_is_from": "the Materials Project"}, {"formula": "Cu3Se2", "space_group": "P-42_1m", "share_of_atoms": 0.208, "formation_energy_eV_per_atom": -0.191, "structure_is_from": "the Materials Project"}, {"formula": "Cu", "share_of_atoms": 0.042}], "energy_above_that_mixture_meV_per_atom": -10}, "measured": ["Measured on CuDyPbSe3 (orthorhombic): density 7.734 g/cm³ (calculated from X-ray cell)."], "structure": {"cell": {"a": 10.607, "b": 4.05, "c": 13.555}, "sites": [["Pb", "4c", 0.2219, 0.25, 0.004], ["Dy", "4c", 0.4795, 0.25, 0.2427], ["Cu", "4c", 0.2643, 0.25, 0.7215], ["Se", "4c", 0.0893, 0.25, 0.6066], ["Se", "4c", 0.2334, 0.25, 0.3293], ["Se", "4c", 0.453, 0.25, 0.6156]], "relaxed_in": "r²SCAN", "before_relaxation": {"source": "a calculated one from the Materials Project", "space_group": "Pnma", "cell": {"a": 10.608, "b": 4.062, "c": 13.629}, "sites": [["Pb", "4c", 0.2253, 0.25, 0.0049], ["Dy", "4c", 0.4857, 0.25, 0.2424], ["Cu", "4c", 0.2589, 0.25, 0.7226], ["Se", "4c", 0.0838, 0.25, 0.6057], ["Se", "4c", 0.2396, 0.25, 0.3305], ["Se", "4c", 0.4492, 0.25, 0.6157]]}}, "notes_on_the_results": {"notes": ["Through its 7 Se, Pb shares faces with 2 Pb, edges with 2 Pb, 4 Dy and 3 Cu, and corners with 6 Dy and 3 Cu. Through its 6 Se, Dy shares edges with 4 Pb, 2 Dy and 4 Cu, and corners with 6 Pb and 2 Dy (Dy–Se–Dy 136°). Through its 4 Se, Cu shares edges with 3 Pb and 4 Dy, and corners with 3 Pb and 2 Cu (Cu–Se–Cu 108°).", "The formation energy is relative to fcc Pb, hcp Dy (with weak ferromagnetic 5d moments in r²SCAN; another order or stacking of that metal may lie slightly lower), fcc Cu and trigonal Se.", "Another structure of this formula, one built by analogy with a form of PbTmCuSe₃, in space group Cmcm, lies 2 meV per atom above the crystal, which counts as a tie, and has nearly the same volume.", "The relaxed crystal is itself among the listed phases, one from the Materials Project, and the Materials Project or the COD lists a sample in its space group.", "Formation energies here have false steps from one lanthanide to the next. The energy above the hull mostly cancels these steps. These calculations overstate the lanthanides' contraction. In our r²SCAN tests against measured cells, insulators' volumes were typically 2% too large with Pr or Nd and 1 to 2% too small with Dy to Tm, against 0.5% too large with Y, La or Lu.", "No moments survive from a start with parallel spins.", "The band gap is indirect, from Γ to the zone-boundary point k = (0, 0.5, 0.5). The least direct gap lies at Γ. Here k is in the reciprocal axes of the conventional cell.", "The earlier builds can't add it with PAW files that hold 4f electrons in the core. The two runs' gaps are 1.09 eV with the coupling and 1.49 eV without it, and the gap that is given adds that change to the ground state's own."]}, "run_times": {"relaxation_and_ground_state": ["The learned potential PET-OMat, first guess at the structure, which DFT may not use (24 atoms): 9 s on 4 vCPUs (AMD EPYC).", "Our DFT code, r²SCAN single point (24 atoms, 20 k-points, spin-polarised): 40 s on 4 vCPUs (AMD EPYC).", "Our DFT code, r²SCAN relaxation, 2 runs (24 atoms): 17 s (72 k-points, 2 steps) and 24 s (20 k-points, 8 steps) on 16 vCPUs (AMD EPYC).", "Our DFT code, r²SCAN single point with band energies, 2 runs (24 atoms, 20 k-points): 26 s (bands at 27 k-points) and 31 s (bands at 64 k-points) on 16 vCPUs (AMD EPYC).", "Our DFT code, r²SCAN single point with band energies, 2 runs (24 atoms, 20 k-points): 26 s (bands at 6 k-points) and 32 s (bands at 8 k-points) on 4 vCPUs (AMD EPYC).", "Our DFT code, r²SCAN single point with band energies (24 atoms, 12 k-points, bands at 12 k-points): 76 s on 4 vCPUs (Intel Xeon).", "Our DFT code, r²SCAN+SOC single point with band energies (24 atoms, 12 k-points, bands at 12 k-points, with a search for the band edges over many further k-points): 94 s on 16 vCPUs (Intel Xeon).", "Together these used 63 vCPU-minutes."]}}